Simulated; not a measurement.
{"material": "amorphous Si₇₆Ca₂₄ oxynitride with 52% N", "nominal_atomic_percent": {"Ca": 10.01, "N": 30.3, "O": 27.97, "Si": 31.71}, "how_its_cells_were_made": "The learned potential PET-MAD-S 1.6 cooled 6 melts of about 99 atoms (starting temperature 3800 to 4300 K) at 83 to 94 K/ps, with its pressure corrected to DFT's, to 45% of their starting temperature, and then to 300 K in a few ps. VASP, in r²SCAN+rVV10 without spin, then relaxed each glass's atoms and volume at 0 K. Springs kept the hot anions from pairing. So fast a quench leaves more disorder than a real glass has, and the composition may really crystallise or unmix.", "cells": 6, "density": {"method": "The volume that VASP's r²SCAN+rVV10 gave after the learned potential's quench.", "known_error": "It was 4% from the measured density (root mean square) in 45 oxide glasses and dense films.", "g_per_cm3": 2.88}, "thermal_conductivity": {"method": "Calculated by the harmonic theory of Allen and Feldman, in r²SCAN+rVV10 without spin, by our plane-wave PAW DFT code. That relaxed each cell's atoms again at its volume, to 0.003 eV/Å, and found its force constants by perturbation theory, at 500 eV and Γ. They were interpolated to 4×4×4 wavevectors, with the long-ranged forces of the Born charges. A mode's diffusivity sums its couplings to the others by the heat flux, and we gave that sum's delta function a Gaussian's standard deviation of 1.5 to 1.6 meV, which is four spacings of the lower half of the modes. The modes have Bose–Einstein statistics, and the structure is frozen at every temperature. Anharmonicity, the long free paths of sound waves, any electrons' heat and a film's interfaces are left out.", "known_error": "It usually reads low, and it failed its check on films. For about 55 bulk oxide glasses at room temperature, it gave a median 0.8 of the measured value, and 0.65 to 1.1 for eight in ten. About a quarter of those were measured as diffusivities, which we multiplied by our own heat capacities. For 19 oxide and nitride films the median was 0.8 too, but that range was 0.5 to 1.6, and it predicted the changes between one laboratory's films no better than assuming none. In–Zn and In–Ga–Zn oxides read 0.45 to 0.75, and no oxide of Hf or Zr could be checked. Other temperatures are nearly unchecked, and the cold values can be much lower still, as Si₃N₄'s was at 100 K.", "numerical_tests": "In tests on three to fourteen oxide cells each, other k-points, a higher cutoff or HSE06 moved the value at 300 K by under 2%. Twice the atoms moved Al₂O₃'s by 2%, and SiO₂'s by −1 ± 8%. VASP's force constants, with our own sum, agreed within 3% in two cells.", "cautions": ["Some of these results are doubtful; see the notes after them."], "at_300_k_w_per_m_k": 1.02, "its_standard_error_over_the_cells": 0.02, "by_cell_at_300_k_w_per_m_k": {"1": 1.07, "2": 0.952, "3": 0.982, "4": 0.995, "5": 1.08, "6": 1.03}, "thermal_diffusivity_at_300_k_mm2_per_s": 0.501, "by_temperature_w_per_m_k": {"100 K": 0.448, "150 K": 0.664, "200 K": 0.82, "250 K": 0.934, "300 K": 1.02, "400 K": 1.13, "500 K": 1.2, "600 K": 1.25}, "notes_on_the_results": {"cautions": ["In cell 3, some interpolated modes away from Γ are imaginary, and are left out."]}}, "minimum_thermal_conductivity": {"method": "Cahill and Pohl's formula, for comparison, with the speeds of sound from Voigt's averages of VASP's r²SCAN+rVV10 elastic constants. For those a learned potential proposed how the ions follow a strain.", "known_error": "For about 75 oxides and nitrides, the value at 300 K was a median 1.0 times the measured one, and 0.7 to 1.6 for eight in ten. Such cells' Young's moduli average about a fifth under the measured ones, so the speeds are probably a tenth low.", "longitudinal_and_transverse_speeds_km_per_s": [7.46, 4.26], "at_300_k_w_per_m_k": 1.3, "at_high_temperature_w_per_m_k": 1.7}, "thermodynamics": {"method": "Our harmonic sums over the same r²SCAN+rVV10 modes of our DFT code, at constant volume.", "known_error": "They weren't checked against measurements. They leave out anharmonicity, expansion, the glass transition and the configurational entropy.", "heat_capacity_j_per_g_k": {"100 K": 0.231, "150 K": 0.381, "200 K": 0.509, "250 K": 0.617, "300 K": 0.706, "400 K": 0.837, "500 K": 0.923, "600 K": 0.981}, "vibrational_entropy_at_300_k_j_per_k_and_mole_of_atoms": 13.6, "zero_point_energy_mev_per_atom": 98.6}, "vibrations": {"method": "Our sums over the same harmonic r²SCAN+rVV10 modes and Allen–Feldman diffusivities of our DFT code, with the cells pooled. A participation ratio is 1 where all atoms share a mode's energy equally.", "known_error": "They weren't checked against measurements. In four cells of various glasses, VASP's wavenumbers agreed within about 5 cm⁻¹ (root mean square). So small a cell describes the lowest band poorly, and overstates a localised mode's participation ratio.", "columns": ["per cent of the modes", "their mean diffusivity in mm²/s", "per cent of the conductivity at 300 K", "their mean participation ratio at Γ", "per cent of the infrared intensity at Γ, by the Born charges of every cell"], "by_wavenumber_per_cm": {"0 to 100": [3.7, 1.006, 12.0, 0.21, 0.6], "100 to 200": [12.3, 0.656, 25.2, 0.3, 2.3], "200 to 300": [13.3, 0.587, 22.6, 0.43, 3.1], "300 to 400": [12.9, 0.5, 16.7, 0.48, 4.6], "400 to 500": [12.0, 0.41, 11.1, 0.43, 8.6], "500 to 600": [7.8, 0.316, 4.7, 0.39, 5.5], "600 to 700": [6.8, 0.248, 2.6, 0.29, 5.4], "700 to 800": [7.0, 0.198, 1.7, 0.26, 11.5], "800 to 900": [7.3, 0.191, 1.3, 0.21, 19.0], "900 to 1000": [6.6, 0.204, 1.0, 0.18, 19.3], "1000 to 1100": [5.8, 0.225, 0.7, 0.17, 12.6], "1100 to 1200": [3.3, 0.202, 0.3, 0.09, 5.5], "1200 to 1300": [0.9, 0.069, 0.0, 0.04, 1.5], "1300 to 1400": [0.2, 0.024, 0.0, 0.02, 0.5]}}, "dielectric_response": {"method": "Perturbation theory in r²SCAN+rVV10 by our DFT code, on a shifted 2×2×2 mesh, with the ions' part from the harmonic modes at Γ. One soft mode can dominate that part in a cell, so these are medians over every cell.", "known_error": "These weren't themselves checked against measurements. In 356 oxide cells both constants were a median 2% above those of a method in VASP, whose static constant erred by about 25% against measured oxides. That one was 1.6 to 1.8 times too high for five of nine films with much La or Zr, and only 0.4 to 0.6 of the four highest measured constants, those of Nb₂O₅, SrTa₂O₆, LaLuO₃ and a bismuth borate.", "electronic_dielectric_constant": 3.34, "static_dielectric_constant": 9.88, "mean_born_charges_e": {"Ca": 2.42, "N": -2.27, "O": -1.96, "Si": 3.13}}, "run_times": ["r²SCAN+rVV10 relaxation, perturbation theory with a field and Allen–Feldman sums in our DFT code, 6 runs (98 to 101 atoms): 336 to 402 s each on 16 vCPUs (AMD EPYC)."]}